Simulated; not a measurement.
{"material": "amorphous Hf₀.₇In₀.₃O₁.₈₅ on 4H-SiC", "family": "amorphous insulators on GaN and silicon carbide", "design": {"channel": "4H-SiC", "host": "Hf", "guest": "In", "share": 0.3, "nitrogen": 0}, "what": "one periodic stack of partly crystallised Hf₀.₇In₀.₃O₁.₈₅ and 4H-SiC(0001), with two interfaces", "formula": "Hf24In10C120H24O75Si120", "method": "Quenched from the melt with the learned potential PET-MAD, and partly relaxed in r²SCAN with the channel's inner planes held. The barriers use this stack's line-up, HSE06 edges for the channel, and dielectric-dependent PBE0 edges for the vibrating glass. The channel is two mirrored halves, whose backs are capped with hydrogen and face each other across a gap.", "check_against_measurements": {"summary": "Barriers for holes were compared with 18 photoemission values from three groups, mostly of simple oxides on GaN. A change of insulator within one group's values was 0.63 eV off, against 1.03 eV for predicting no change, but among the metal oxides alone it was hardly better than predicting no change. Barriers for electrons failed the same check (1.6 eV off, no better than no change), and oxynitrides, the interface's own dipole and the other properties are unchecked.", "properties": {"barrier for holes": {"bar": "missed, with an error in a change of 0.63 eV, where 0.5 was allowed and predicting no change gives 1.03", "least_change_taken_as_resolved": "0.65 eV"}}, "failed": {"barrier for electrons": "an error in a change of 1.63 eV, against a bar of 0.50 and 1.60 for predicting no change"}}, "known_limit": "Against 12 measured cases on GaN and SiC, ten of this method's conduction edges were within about 0.8 eV, as often high as low. MgO's was about 3 eV too low, and that of an oxide of Al and Ti 1.5 eV too high. So a change in the barrier for electrons between insulators was no better than predicting none.", "caveats": ["By our own rule, a cell is partly crystallised if its cations' strongest Bragg peak is over half a perfect crystal's. Glassy ones have 0.15 to 0.4 of it, and some lie between.", "The hybrid's gaps of these glasses can miss those of real films by about 2 eV either way. Silica's is 9.9 eV against a measured 8.9 (Afanas'ev and Stesmans, 2000), and MgO's barriers on GaN are 2.3 eV for holes and 0.1 for electrons, against a measured 1.2 and 2.8 (Supardan and colleagues, 2019)."], "against_photoemission": "This very pair wasn't compared. In the check's HfO₂ on 4H-SiC, the insulator's conduction edge over the channel's valence edge is 0.23 eV above one group's measured value, and the barrier for holes is 0.57 eV above one group's measured value. This design may miss by another amount.", "quench_ps": 13.8, "partly_crystallised": true, "strongest_bragg_peak_of_the_cations": 0.531, "barriers_ev": {"electrons": -0.199, "holes": 1.94}, "r2scan_gap_at_one_k_point_ev": 1.595, "largest_force_left_ev_angstrom": 0.1, "structure_from_learned_potential": {"lattice_angstrom": [[9.228, 5.328, 0.0], [-9.228, 5.328, 0.0], [0.0, 0.0, 44.05]], "sites_fractional": [["Si", 0.0084, 0.5052, 0.6222], ["Si", 0.1685, 0.8378, 0.6226], ["Si", 0.0025, 0.002, 0.6227], ["Si", 0.1679, 0.3378, 0.6222], ["Si", 0.3404, 0.678, 0.621], ["Si", 0.3384, 0.1769, 0.6228], ["Si", 0.5008, 0.506, 0.6225], ["Si", 0.6709, 0.838, 0.6216], ["Si", 0.506, 0.0075, 0.6227], ["Si", 0.6742, 0.3401, 0.6237], ["Si", 0.8377, 0.67, 0.6233], ["Si", 0.8387, 0.1731, 0.6221], ["C", 0.171, 0.6738, 0.6075], ["C", 0.3367, 0.006, 0.6094], ["C", 0.1691, 0.1702, 0.6084], ["C", 0.3345, 0.5059, 0.6078], ["C", 0.5064, 0.8421, 0.6072], ["C", 0.5063, 0.3399, 0.6087], ["C", 0.6708, 0.67, 0.6086], ["C", 0.838, 0.005, 0.6081], ["C", 0.6708, 0.1726, 0.6086], ["C", 0.8388, 0.5045, 0.6088], ["C", 0.0022, 0.8362, 0.6083], ["C", 0.0032, 0.3376, 0.6074], ["Si", 0.1671, 0.6678, 0.5649], ["Si", 0.3337, 0.0009, 0.5655], ["Si", 0.1669, 0.167, 0.5653], ["Si", 0.3332, 0.5008, 0.565], ["Si", 0.5011, 0.835, 0.5647], ["Si", 0.5013, 0.3344, 0.5655], ["Si", 0.6674, 0.6669, 0.5653], ["Si", 0.8343, 0.0009, 0.5651], ["Si", 0.6672, 0.1677, 0.5653], ["Si", 0.8339, 0.5006, 0.5654], ["Si", 0.0001, 0.8336, 0.5652], ["Si", 0.0005, 0.334, 0.5649], ["C", 0.1667, 0.5, 0.5508], ["C", 0.3333, 0.8333, 0.5508], ["C", 0.1667, 1.0, 0.5508], ["C", 0.3333, 0.3333, 0.5508], ["C", 0.5, 0.6667, 0.5508], ["C", 0.5, 0.1667, 0.5508], ["C", 0.6667, 0.5, 0.5508], ["C", 0.8333, 0.8333, 0.5508], ["C", 0.6667, 1.0, 0.5508], ["C", 0.8333, 0.3333, 0.5508], ["C", 0.0, 0.6667, 0.5508], ["C", 0.0, 0.1667, 0.5508], ["Si", 0.1667, 0.5, 0.5078], ["Si", 0.3333, 0.8333, 0.5078], ["Si", 0.1667, 1.0, 0.5078], ["Si", 0.3333, 0.3333, 0.5078], ["Si", 0.5, 0.6667, 0.5078], ["Si", 0.5, 0.1667, 0.5078], ["Si", 0.6667, 0.5, 0.5078], ["Si", 0.8333, 0.8333, 0.5078], ["Si", 0.6667, 1.0, 0.5078], ["Si", 0.8333, 0.3333, 0.5078], ["Si", 0.0, 0.6667, 0.5078], ["Si", 0.0, 0.1667, 0.5078], ["C", 0.1667, 0.6667, 0.4935], ["C", 0.3333, 0.0, 0.4935], ["C", 0.1667, 0.1667, 0.4935], ["C", 0.3333, 0.5, 0.4935], ["C", 0.5, 0.8333, 0.4935], ["C", 0.5, 0.3333, 0.4935], ["C", 0.6667, 0.6667, 0.4935], ["C", 0.8333, 0.0, 0.4935], ["C", 0.6667, 0.1667, 0.4935], ["C", 0.8333, 0.5, 0.4935], ["C", 0.0, 0.8333, 0.4935], ["C", 0.0, 0.3333, 0.4935], ["Si", 0.1667, 0.6667, 0.4506], ["Si", 0.3333, 0.0, 0.4506], ["Si", 0.1667, 0.1667, 0.4506], ["Si", 0.3333, 0.5, 0.4506], ["Si", 0.5, 0.8333, 0.4506], ["Si", 0.5, 0.3333, 0.4506], ["Si", 0.6667, 0.6667, 0.4506], ["Si", 0.8333, 0.0, 0.4506], ["Si", 0.6667, 0.1667, 0.4506], ["Si", 0.8333, 0.5, 0.4506], ["Si", 0.0, 0.8333, 0.4506], ["Si", 0.0, 0.3333, 0.4506], ["C", 1.0, 0.5, 0.4365], ["C", 0.1667, 0.8333, 0.4365], ["C", 0.0, 0.0, 0.4365], ["C", 0.1667, 0.3333, 0.4365], ["C", 0.3333, 0.6667, 0.4365], ["C", 0.3333, 0.1667, 0.4365], ["C", 0.5, 0.5, 0.4365], ["C", 0.6667, 0.8333, 0.4365], ["C", 0.5, 1.0, 0.4365], ["C", 0.6667, 0.3333, 0.4365], ["C", 0.8333, 0.6667, 0.4365], ["C", 0.8333, 0.1667, 0.4365], ["Si", 1.0, 0.5, 0.3935], ["Si", 0.1667, 0.8333, 0.3935], ["Si", 0.0, 0.0, 0.3935], ["Si", 0.1667, 0.3333, 0.3935], ["Si", 0.3333, 0.6667, 0.3935], ["Si", 0.3333, 0.1667, 0.3935], ["Si", 0.5, 0.5, 0.3935], ["Si", 0.6667, 0.8333, 0.3935], ["Si", 0.5, 1.0, 0.3935], ["Si", 0.6667, 0.3333, 0.3935], ["Si", 0.8333, 0.6667, 0.3935], ["Si", 0.8333, 0.1667, 0.3935], ["C", 0.1667, 0.6667, 0.3792], ["C", 0.3333, 0.0, 0.3792], ["C", 0.1667, 0.1667, 0.3792], ["C", 0.3333, 0.5, 0.3792], ["C", 0.5, 0.8333, 0.3792], ["C", 0.5, 0.3333, 0.3792], ["C", 0.6667, 0.6667, 0.3792], ["C", 0.8333, 0.0, 0.3792], ["C", 0.6667, 0.1667, 0.3792], ["C", 0.8333, 0.5, 0.3792], ["C", 0.0, 0.8333, 0.3792], ["C", 0.0, 0.3333, 0.3792], ["H", 0.1667, 0.6667, 0.3549], ["H", 0.3333, 0.0, 0.3549], ["H", 0.1667, 0.1667, 0.3549], ["H", 0.3333, 0.5, 0.3549], ["H", 0.5, 0.8333, 0.3549], ["H", 0.5, 0.3333, 0.3549], ["H", 0.6667, 0.6667, 0.3549], ["H", 0.8333, 0.0, 0.3549], ["H", 0.6667, 0.1667, 0.3549], ["H", 0.8333, 0.5, 0.3549], ["H", 0.0, 0.8333, 0.3549], ["H", 0.0, 0.3333, 0.3549], ["Si", 0.9921, 0.4952, 0.9994], ["Si", 0.1638, 0.8304, 0.9997], ["Si", 0.9974, 0.9967, 0.0008], ["Si", 0.1622, 0.3343, 0.0011], ["Si", 0.3353, 0.6661, 0.9985], ["Si", 0.3294, 0.1665, 0.9996], ["Si", 0.4931, 0.4953, 0.0009], ["Si", 0.6656, 0.8331, 0.9991], ["Si", 0.4955, 0.0022, 0.9966], ["Si", 0.6626, 0.3333, 0.0014], ["Si", 0.8306, 0.6644, 0.0004], ["Si", 0.8302, 0.1652, 0.0], ["C", 0.165, 0.6634, 0.0126], ["C", 0.3293, 0.9991, 0.0131], ["C", 0.1632, 0.1657, 0.0142], ["C", 0.3306, 0.5004, 0.0149], ["C", 0.4989, 0.8355, 0.0125], ["C", 0.4947, 0.3307, 0.0149], ["C", 0.6629, 0.6644, 0.0137], ["C", 0.8314, 0.9982, 0.0142], ["C", 0.6628, 0.1648, 0.0135], ["C", 0.8309, 0.4995, 0.015], ["C", 0.9983, 0.831, 0.0144], ["C", 0.9952, 0.3323, 0.0145], ["Si", 0.1666, 0.666, 0.0564], ["Si", 0.333, 0.9999, 0.0565], ["Si", 0.1662, 0.1664, 0.0571], ["Si", 0.333, 0.5006, 0.0574], ["Si", 0.4998, 0.8341, 0.0561], ["Si", 0.4988, 0.3327, 0.0574], ["Si", 0.6659, 0.6663, 0.0569], ["Si", 0.8327, 0.9996, 0.0571], ["Si", 0.6656, 0.1657, 0.0566], ["Si", 0.8332, 0.5, 0.0574], ["Si", 0.9999, 0.8329, 0.0573], ["Si", 0.999, 0.3334, 0.0572], ["C", 0.1667, 0.5, 0.0713], ["C", 0.3333, 0.8333, 0.0713], ["C", 0.1667, 1.0, 0.0713], ["C", 0.3333, 0.3333, 0.0713], ["C", 0.5, 0.6667, 0.0713], ["C", 0.5, 0.1667, 0.0713], ["C", 0.6667, 0.5, 0.0713], ["C", 0.8333, 0.8333, 0.0713], ["C", 0.6667, 1.0, 0.0713], ["C", 0.8333, 0.3333, 0.0713], ["C", 0.0, 0.6667, 0.0713], ["C", 0.0, 0.1667, 0.0713], ["Si", 0.1667, 0.5, 0.1143], ["Si", 0.3333, 0.8333, 0.1143], ["Si", 0.1667, 1.0, 0.1143], ["Si", 0.3333, 0.3333, 0.1143], ["Si", 0.5, 0.6667, 0.1143], ["Si", 0.5, 0.1667, 0.1143], ["Si", 0.6667, 0.5, 0.1143], ["Si", 0.8333, 0.8333, 0.1143], ["Si", 0.6667, 1.0, 0.1143], ["Si", 0.8333, 0.3333, 0.1143], ["Si", 0.0, 0.6667, 0.1143], ["Si", 0.0, 0.1667, 0.1143], ["C", 0.1667, 0.6667, 0.1286], ["C", 0.3333, 0.0, 0.1286], ["C", 0.1667, 0.1667, 0.1286], ["C", 0.3333, 0.5, 0.1286], ["C", 0.5, 0.8333, 0.1286], ["C", 0.5, 0.3333, 0.1286], ["C", 0.6667, 0.6667, 0.1286], ["C", 0.8333, 0.0, 0.1286], ["C", 0.6667, 0.1667, 0.1286], ["C", 0.8333, 0.5, 0.1286], ["C", 0.0, 0.8333, 0.1286], ["C", 0.0, 0.3333, 0.1286], ["Si", 0.1667, 0.6667, 0.1715], ["Si", 0.3333, 0.0, 0.1715], ["Si", 0.1667, 0.1667, 0.1715], ["Si", 0.3333, 0.5, 0.1715], ["Si", 0.5, 0.8333, 0.1715], ["Si", 0.5, 0.3333, 0.1715], ["Si", 0.6667, 0.6667, 0.1715], ["Si", 0.8333, 0.0, 0.1715], ["Si", 0.6667, 0.1667, 0.1715], ["Si", 0.8333, 0.5, 0.1715], ["Si", 0.0, 0.8333, 0.1715], ["Si", 0.0, 0.3333, 0.1715], ["C", 1.0, 0.5, 0.1856], ["C", 0.1667, 0.8333, 0.1856], ["C", 0.0, 0.0, 0.1856], ["C", 0.1667, 0.3333, 0.1856], ["C", 0.3333, 0.6667, 0.1856], ["C", 0.3333, 0.1667, 0.1856], ["C", 0.5, 0.5, 0.1856], ["C", 0.6667, 0.8333, 0.1856], ["C", 0.5, 1.0, 0.1856], ["C", 0.6667, 0.3333, 0.1856], ["C", 0.8333, 0.6667, 0.1856], ["C", 0.8333, 0.1667, 0.1856], ["Si", 1.0, 0.5, 0.2286], ["Si", 0.1667, 0.8333, 0.2286], ["Si", 0.0, 0.0, 0.2286], ["Si", 0.1667, 0.3333, 0.2286], ["Si", 0.3333, 0.6667, 0.2286], ["Si", 0.3333, 0.1667, 0.2286], ["Si", 0.5, 0.5, 0.2286], ["Si", 0.6667, 0.8333, 0.2286], ["Si", 0.5, 1.0, 0.2286], ["Si", 0.6667, 0.3333, 0.2286], ["Si", 0.8333, 0.6667, 0.2286], ["Si", 0.8333, 0.1667, 0.2286], ["C", 0.1667, 0.6667, 0.243], ["C", 0.3333, 0.0, 0.243], ["C", 0.1667, 0.1667, 0.243], ["C", 0.3333, 0.5, 0.243], ["C", 0.5, 0.8333, 0.243], ["C", 0.5, 0.3333, 0.243], ["C", 0.6667, 0.6667, 0.243], ["C", 0.8333, 0.0, 0.243], ["C", 0.6667, 0.1667, 0.243], ["C", 0.8333, 0.5, 0.243], ["C", 0.0, 0.8333, 0.243], ["C", 0.0, 0.3333, 0.243], ["H", 0.1667, 0.6667, 0.2672], ["H", 0.3333, 0.0, 0.2672], ["H", 0.1667, 0.1667, 0.2672], ["H", 0.3333, 0.5, 0.2672], ["H", 0.5, 0.8333, 0.2672], ["H", 0.5, 0.3333, 0.2672], ["H", 0.6667, 0.6667, 0.2672], ["H", 0.8333, 0.0, 0.2672], ["H", 0.6667, 0.1667, 0.2672], ["H", 0.8333, 0.5, 0.2672], ["H", 0.0, 0.8333, 0.2672], ["H", 0.0, 0.3333, 0.2672], ["O", 0.3193, 0.1807, 0.7723], ["O", 0.6598, 0.5621, 0.9141], ["Hf", 0.509, 0.3529, 0.7499], ["Hf", 0.1837, 0.642, 0.6892], ["O", 0.1012, 0.2824, 0.7838], ["Hf", 0.6801, 0.1584, 0.8766], ["O", 0.1643, 0.3386, 0.9645], ["O", 0.3809, 0.495, 0.9079], ["O", 0.9641, 0.5139, 0.7944], ["O", 0.3815, 0.2453, 0.8988], ["O", 0.3308, 0.7968, 0.8312], ["In", 0.3323, 0.0253, 0.6861], ["O", 0.9427, 0.9391, 0.8497], ["O", 0.8464, 0.1806, 0.6591], ["O", 0.6768, 0.8757, 0.7814], ["O", 0.0909, 0.1865, 0.9144], ["O", 0.163, 0.3301, 0.6593], ["O", 0.5711, 0.7448, 0.725], ["O", 0.4843, 0.0093, 0.96], ["Hf", 0.4096, 0.8096, 0.8711], ["O", 0.1557, 0.5337, 0.7553], ["O", 0.1719, 0.9621, 0.9077], ["O", 0.3435, 0.664, 0.9606], ["O", 0.2246, 0.6371, 0.8927], ["O", 0.8316, 0.7265, 0.7926], ["Hf", 0.3294, 0.3782, 0.6892], ["O", 0.7963, 0.2284, 0.7902], ["Hf", 0.3933, 0.603, 0.7498], ["Hf", 0.747, 0.8694, 0.8689], ["In", 0.5349, 0.4502, 0.8746], ["O", 0.8953, 0.9416, 0.7157], ["O", 0.0178, 0.6563, 0.7063], ["O", 0.8474, 0.6703, 0.661], ["Hf", 0.3237, 0.9341, 0.7522], ["O", 0.8375, 0.1599, 0.9631], ["O", 0.1634, 0.8284, 0.784], ["O", 0.8691, 0.3283, 0.8572], ["Hf", 0.9434, 0.1186, 0.6914], ["Hf", 0.9533, 0.3625, 0.7596], ["O", 0.6296, 0.9552, 0.8481], ["O", 0.1593, 0.1811, 0.7044], ["O", 0.9928, 0.9829, 0.9631], ["In", 0.1613, 0.6428, 0.9373], ["O", 0.1721, 0.9488, 0.7217], ["Hf", 0.9901, 0.8356, 0.6955], ["Hf", 0.7789, 0.4771, 0.9322], ["O", 0.2282, 0.0575, 0.8324], ["O", 0.423, 0.3702, 0.8296], ["Hf", 0.9974, 0.8258, 0.9317], ["O", 0.2935, 0.5438, 0.7048], ["Hf", 0.424, 0.1783, 0.8132], ["In", 0.1493, 0.0966, 0.8738], ["In", 0.0828, 0.4281, 0.8728], ["O", 0.3522, 0.7093, 0.6577], ["Hf", 0.895, 0.0649, 0.9325], ["Hf", 0.5429, 0.8457, 0.6907], ["Hf", 0.2387, 0.3832, 0.817], ["O", 0.8142, 0.685, 0.7215], ["In", 0.6317, 0.5797, 0.8111], ["O", 0.1642, 0.8399, 0.6608], ["Hf", 0.7895, 0.5166, 0.6972], ["O", 0.4662, 0.0497, 0.7857], ["O", 0.363, 0.5706, 0.7954], ["O", 0.153, 0.2871, 0.8578], ["O", 0.9948, 0.9897, 0.6603], ["O", 0.7965, 0.0735, 0.8947], ["O", 0.4819, 0.5018, 0.6589], ["O", 0.6696, 0.8282, 0.9617], ["O", 0.9769, 0.4913, 0.9618], ["O", 0.5749, 0.5684, 0.7644], ["O", 0.6133, 0.3567, 0.7892], ["Hf", 0.7883, 0.3841, 0.8192], ["O", 0.158, 0.5081, 0.8306], ["O", 0.3277, 0.1778, 0.9618], ["O", 0.7137, 0.4889, 0.8449], ["O", 0.6947, 0.3496, 0.6615], ["O", 0.5105, 0.0174, 0.6609], ["O", 0.3499, 0.842, 0.7084], ["O", 0.3374, 0.382, 0.7387], ["O", 0.4638, 0.9989, 0.89], ["O", 0.6118, 0.6713, 0.8518], ["O", 0.6658, 0.8377, 0.6582], ["O", 0.5934, 0.1901, 0.8377], ["O", 0.8545, 0.8712, 0.9104], ["Hf", 0.7741, 0.8059, 0.7548], ["In", 0.0302, 0.8962, 0.8087], ["O", 0.0316, 0.5135, 0.6588], ["O", 0.5575, 0.7877, 0.8985], ["O", 0.9808, 0.2296, 0.7309], ["O", 0.8376, 0.6655, 0.963], ["Hf", 0.203, 0.6612, 0.7967], ["Hf", 0.2918, 0.32, 0.9338], ["Hf", 0.1312, 0.1661, 0.7505], ["O", 0.6612, 0.3478, 0.9651], ["O", 0.7072, 0.0318, 0.7063], ["O", 0.5743, 0.4197, 0.7083], ["O", 0.1552, 0.8214, 0.9617], ["O", 0.4732, 0.4864, 0.9636], ["Hf", 0.5496, 0.6592, 0.9321], ["O", 0.9892, 0.9817, 0.7699], ["O", 0.6877, 0.3014, 0.9058], ["O", 0.9728, 0.64, 0.9143], ["In", 0.3933, 0.0777, 0.9265], ["In", 0.6292, 0.0137, 0.8009], ["In", 0.6673, 0.1932, 0.6956], ["O", 0.8148, 0.3721, 0.7247], ["O", 0.3705, 0.7818, 0.7646], ["O", 0.3448, 0.1931, 0.6603], ["O", 0.4762, 0.1384, 0.7239]]}, "structure_after_r2scan": {"lattice_angstrom": [[9.228, 5.328, 0.0], [-9.228, 5.328, 0.0], [0.0, 0.0, 44.05]], "sites_fractional": [["Si", 0.0033, 0.5027, 0.6221], ["Si", 0.1675, 0.8366, 0.6222], ["Si", 0.9995, 0.9996, 0.6227], ["Si", 0.1662, 0.3378, 0.6212], ["Si", 0.3404, 0.6739, 0.6207], ["Si", 0.3369, 0.1741, 0.623], ["Si", 0.4996, 0.5011, 0.6235], ["Si", 0.6702, 0.8363, 0.6218], ["Si", 0.505, 0.0052, 0.6225], ["Si", 0.6745, 0.3373, 0.6226], ["Si", 0.8382, 0.6682, 0.6227], ["Si", 0.837, 0.1694, 0.6225], ["C", 0.17, 0.6706, 0.6082], ["C", 0.3359, 0.0044, 0.6092], ["C", 0.1677, 0.169, 0.6087], ["C", 0.3356, 0.5038, 0.6077], ["C", 0.5051, 0.8394, 0.6073], ["C", 0.5051, 0.3369, 0.6089], ["C", 0.6692, 0.6674, 0.6093], ["C", 0.8362, 0.0027, 0.6079], ["C", 0.6701, 0.1694, 0.6083], ["C", 0.8374, 0.5033, 0.6078], ["C", 0.0018, 0.8354, 0.608], ["C", 0.0003, 0.3361, 0.6075], ["Si", 0.1669, 0.6671, 0.5651], ["Si", 0.3338, 0.0009, 0.5655], ["Si", 0.1666, 0.1666, 0.5654], ["Si", 0.3338, 0.5006, 0.565], ["Si", 0.5011, 0.8347, 0.5648], ["Si", 0.501, 0.334, 0.5655], ["Si", 0.6669, 0.6662, 0.5656], ["Si", 0.8339, 0.0006, 0.5651], ["Si", 0.6672, 0.1669, 0.5652], ["Si", 0.8339, 0.5004, 0.565], ["Si", 0.0, 0.8335, 0.5651], ["Si", 0.9996, 0.3337, 0.5649], ["C", 0.1667, 0.5, 0.5508], ["C", 0.3333, 0.8333, 0.5508], ["C", 0.1667, 1.0, 0.5508], ["C", 0.3333, 0.3333, 0.5508], ["C", 0.5, 0.6667, 0.5508], ["C", 0.5, 0.1667, 0.5508], ["C", 0.6667, 0.5, 0.5508], ["C", 0.8333, 0.8333, 0.5508], ["C", 0.6667, 1.0, 0.5508], ["C", 0.8333, 0.3333, 0.5508], ["C", 0.0, 0.6667, 0.5508], ["C", 0.0, 0.1667, 0.5508], ["Si", 0.1667, 0.5, 0.5078], ["Si", 0.3333, 0.8333, 0.5078], ["Si", 0.1667, 1.0, 0.5078], ["Si", 0.3333, 0.3333, 0.5078], ["Si", 0.5, 0.6667, 0.5078], ["Si", 0.5, 0.1667, 0.5078], ["Si", 0.6667, 0.5, 0.5078], ["Si", 0.8333, 0.8333, 0.5078], ["Si", 0.6667, 1.0, 0.5078], ["Si", 0.8333, 0.3333, 0.5078], ["Si", 0.0, 0.6667, 0.5078], ["Si", 0.0, 0.1667, 0.5078], ["C", 0.1667, 0.6667, 0.4935], ["C", 0.3333, 0.0, 0.4935], ["C", 0.1667, 0.1667, 0.4935], ["C", 0.3333, 0.5, 0.4935], ["C", 0.5, 0.8333, 0.4935], ["C", 0.5, 0.3333, 0.4935], ["C", 0.6667, 0.6667, 0.4935], ["C", 0.8333, 0.0, 0.4935], ["C", 0.6667, 0.1667, 0.4935], ["C", 0.8333, 0.5, 0.4935], ["C", 0.0, 0.8333, 0.4935], ["C", 0.0, 0.3333, 0.4935], ["Si", 0.1667, 0.6667, 0.4506], ["Si", 0.3333, 0.0, 0.4506], ["Si", 0.1667, 0.1667, 0.4506], ["Si", 0.3333, 0.5, 0.4506], ["Si", 0.5, 0.8333, 0.4506], ["Si", 0.5, 0.3333, 0.4506], ["Si", 0.6667, 0.6667, 0.4506], ["Si", 0.8333, 0.0, 0.4506], ["Si", 0.6667, 0.1667, 0.4506], ["Si", 0.8333, 0.5, 0.4506], ["Si", 0.0, 0.8333, 0.4506], ["Si", 0.0, 0.3333, 0.4506], ["C", 1.0, 0.5, 0.4365], ["C", 0.1667, 0.8333, 0.4365], ["C", 0.0, 0.0, 0.4365], ["C", 0.1667, 0.3333, 0.4365], ["C", 0.3333, 0.6667, 0.4365], ["C", 0.3333, 0.1667, 0.4365], ["C", 0.5, 0.5, 0.4365], ["C", 0.6667, 0.8333, 0.4365], ["C", 0.5, 1.0, 0.4365], ["C", 0.6667, 0.3333, 0.4365], ["C", 0.8333, 0.6667, 0.4365], ["C", 0.8333, 0.1667, 0.4365], ["Si", 1.0, 0.5, 0.3935], ["Si", 0.1667, 0.8333, 0.3935], ["Si", 0.0, 0.0, 0.3935], ["Si", 0.1667, 0.3333, 0.3935], ["Si", 0.3333, 0.6667, 0.3935], ["Si", 0.3333, 0.1667, 0.3935], ["Si", 0.5, 0.5, 0.3935], ["Si", 0.6667, 0.8333, 0.3935], ["Si", 0.5, 1.0, 0.3935], ["Si", 0.6667, 0.3333, 0.3935], ["Si", 0.8333, 0.6667, 0.3935], ["Si", 0.8333, 0.1667, 0.3935], ["C", 0.1667, 0.6667, 0.3792], ["C", 0.3333, 0.0, 0.3792], ["C", 0.1667, 0.1667, 0.3792], ["C", 0.3333, 0.5, 0.3792], ["C", 0.5, 0.8333, 0.3792], ["C", 0.5, 0.3333, 0.3792], ["C", 0.6667, 0.6667, 0.3792], ["C", 0.8333, 0.0, 0.3792], ["C", 0.6667, 0.1667, 0.3792], ["C", 0.8333, 0.5, 0.3792], ["C", 0.0, 0.8333, 0.3792], ["C", 0.0, 0.3333, 0.3792], ["H", 0.1667, 0.6667, 0.3549], ["H", 0.3333, 0.0, 0.3549], ["H", 0.1667, 0.1667, 0.3549], ["H", 0.3333, 0.5, 0.3549], ["H", 0.5, 0.8333, 0.3549], ["H", 0.5, 0.3333, 0.3549], ["H", 0.6667, 0.6667, 0.3549], ["H", 0.8333, 0.0, 0.3549], ["H", 0.6667, 0.1667, 0.3549], ["H", 0.8333, 0.5, 0.3549], ["H", 0.0, 0.8333, 0.3549], ["H", 0.0, 0.3333, 0.3549], ["Si", 0.9918, 0.492, 0.0001], ["Si", 0.1629, 0.8272, 0.9999], ["Si", 0.9971, 0.9927, 0.0006], ["Si", 0.1637, 0.3329, 0.0006], ["Si", 0.333, 0.6638, 0.999], ["Si", 0.3295, 0.1642, 0.9996], ["Si", 0.4942, 0.495, 0.0007], ["Si", 0.665, 0.8306, 0.9988], ["Si", 0.4949, 0.9987, 0.9969], ["Si", 0.6616, 0.3296, 0.0014], ["Si", 0.8286, 0.6603, 0.0002], ["Si", 0.8311, 0.1625, 0.9997], ["C", 0.1634, 0.661, 0.0133], ["C", 0.3289, 0.9968, 0.0131], ["C", 0.1628, 0.1633, 0.0137], ["C", 0.3309, 0.4983, 0.0148], ["C", 0.4987, 0.833, 0.0125], ["C", 0.4948, 0.3292, 0.0147], ["C", 0.6631, 0.663, 0.0136], ["C", 0.8313, 0.9958, 0.0139], ["C", 0.6634, 0.1622, 0.0133], ["C", 0.8296, 0.4964, 0.015], ["C", 0.9969, 0.8274, 0.0143], ["C", 0.9961, 0.3295, 0.0143], ["Si", 0.1662, 0.6654, 0.0567], ["Si", 0.3328, 0.9995, 0.0565], ["Si", 0.166, 0.166, 0.0569], ["Si", 0.333, 0.5001, 0.0572], ["Si", 0.5, 0.8337, 0.0562], ["Si", 0.4987, 0.3325, 0.0573], ["Si", 0.6659, 0.666, 0.0569], ["Si", 0.8327, 0.9991, 0.0569], ["Si", 0.6659, 0.1652, 0.0566], ["Si", 0.833, 0.4996, 0.0574], ["Si", 0.9995, 0.8322, 0.0572], ["Si", 0.9992, 0.3327, 0.0571], ["C", 0.1667, 0.5, 0.0713], ["C", 0.3333, 0.8333, 0.0713], ["C", 0.1667, 1.0, 0.0713], ["C", 0.3333, 0.3333, 0.0713], ["C", 0.5, 0.6667, 0.0713], ["C", 0.5, 0.1667, 0.0713], ["C", 0.6667, 0.5, 0.0713], ["C", 0.8333, 0.8333, 0.0713], ["C", 0.6667, 1.0, 0.0713], ["C", 0.8333, 0.3333, 0.0713], ["C", 0.0, 0.6667, 0.0713], ["C", 0.0, 0.1667, 0.0713], ["Si", 0.1667, 0.5, 0.1143], ["Si", 0.3333, 0.8333, 0.1143], ["Si", 0.1667, 1.0, 0.1143], ["Si", 0.3333, 0.3333, 0.1143], ["Si", 0.5, 0.6667, 0.1143], ["Si", 0.5, 0.1667, 0.1143], ["Si", 0.6667, 0.5, 0.1143], ["Si", 0.8333, 0.8333, 0.1143], ["Si", 0.6667, 1.0, 0.1143], ["Si", 0.8333, 0.3333, 0.1143], ["Si", 0.0, 0.6667, 0.1143], ["Si", 0.0, 0.1667, 0.1143], ["C", 0.1667, 0.6667, 0.1286], ["C", 0.3333, 0.0, 0.1286], ["C", 0.1667, 0.1667, 0.1286], ["C", 0.3333, 0.5, 0.1286], ["C", 0.5, 0.8333, 0.1286], ["C", 0.5, 0.3333, 0.1286], ["C", 0.6667, 0.6667, 0.1286], ["C", 0.8333, 0.0, 0.1286], ["C", 0.6667, 0.1667, 0.1286], ["C", 0.8333, 0.5, 0.1286], ["C", 0.0, 0.8333, 0.1286], ["C", 0.0, 0.3333, 0.1286], ["Si", 0.1667, 0.6667, 0.1715], ["Si", 0.3333, 0.0, 0.1715], ["Si", 0.1667, 0.1667, 0.1715], ["Si", 0.3333, 0.5, 0.1715], ["Si", 0.5, 0.8333, 0.1715], ["Si", 0.5, 0.3333, 0.1715], ["Si", 0.6667, 0.6667, 0.1715], ["Si", 0.8333, 0.0, 0.1715], ["Si", 0.6667, 0.1667, 0.1715], ["Si", 0.8333, 0.5, 0.1715], ["Si", 0.0, 0.8333, 0.1715], ["Si", 0.0, 0.3333, 0.1715], ["C", 1.0, 0.5, 0.1856], ["C", 0.1667, 0.8333, 0.1856], ["C", 0.0, 0.0, 0.1856], ["C", 0.1667, 0.3333, 0.1856], ["C", 0.3333, 0.6667, 0.1856], ["C", 0.3333, 0.1667, 0.1856], ["C", 0.5, 0.5, 0.1856], ["C", 0.6667, 0.8333, 0.1856], ["C", 0.5, 1.0, 0.1856], ["C", 0.6667, 0.3333, 0.1856], ["C", 0.8333, 0.6667, 0.1856], ["C", 0.8333, 0.1667, 0.1856], ["Si", 1.0, 0.5, 0.2286], ["Si", 0.1667, 0.8333, 0.2286], ["Si", 0.0, 0.0, 0.2286], ["Si", 0.1667, 0.3333, 0.2286], ["Si", 0.3333, 0.6667, 0.2286], ["Si", 0.3333, 0.1667, 0.2286], ["Si", 0.5, 0.5, 0.2286], ["Si", 0.6667, 0.8333, 0.2286], ["Si", 0.5, 1.0, 0.2286], ["Si", 0.6667, 0.3333, 0.2286], ["Si", 0.8333, 0.6667, 0.2286], ["Si", 0.8333, 0.1667, 0.2286], ["C", 0.1667, 0.6667, 0.243], ["C", 0.3333, 0.0, 0.243], ["C", 0.1667, 0.1667, 0.243], ["C", 0.3333, 0.5, 0.243], ["C", 0.5, 0.8333, 0.243], ["C", 0.5, 0.3333, 0.243], ["C", 0.6667, 0.6667, 0.243], ["C", 0.8333, 0.0, 0.243], ["C", 0.6667, 0.1667, 0.243], ["C", 0.8333, 0.5, 0.243], ["C", 0.0, 0.8333, 0.243], ["C", 0.0, 0.3333, 0.243], ["H", 0.1667, 0.6667, 0.2672], ["H", 0.3333, 0.0, 0.2672], ["H", 0.1667, 0.1667, 0.2672], ["H", 0.3333, 0.5, 0.2672], ["H", 0.5, 0.8333, 0.2672], ["H", 0.5, 0.3333, 0.2672], ["H", 0.6667, 0.6667, 0.2672], ["H", 0.8333, 0.0, 0.2672], ["H", 0.6667, 0.1667, 0.2672], ["H", 0.8333, 0.5, 0.2672], ["H", 0.0, 0.8333, 0.2672], ["H", 0.0, 0.3333, 0.2672], ["O", 0.3247, 0.1321, 0.7694], ["O", 0.675, 0.5362, 0.9121], ["Hf", 0.5149, 0.3211, 0.7486], ["Hf", 0.1878, 0.6276, 0.6885], ["O", 0.1313, 0.2135, 0.7882], ["Hf", 0.678, 0.1348, 0.8761], ["O", 0.1707, 0.3407, 0.9637], ["O", 0.4063, 0.4857, 0.9076], ["O", 0.9553, 0.491, 0.792], ["O", 0.3802, 0.2253, 0.8991], ["O", 0.3221, 0.7603, 0.8316], ["In", 0.3307, 0.0142, 0.6857], ["O", 0.943, 0.9232, 0.8506], ["O", 0.8421, 0.1699, 0.6597], ["O", 0.6588, 0.8319, 0.778], ["O", 0.0872, 0.169, 0.9156], ["O", 0.1599, 0.343, 0.6581], ["O", 0.5574, 0.714, 0.7225], ["O", 0.484, 0.0028, 0.9602], ["Hf", 0.4079, 0.7851, 0.8715], ["O", 0.1663, 0.4705, 0.7661], ["O", 0.1676, 0.9447, 0.9075], ["O", 0.3364, 0.6619, 0.9617], ["O", 0.2237, 0.6116, 0.8923], ["O", 0.8243, 0.6979, 0.7934], ["Hf", 0.3079, 0.36, 0.6877], ["O", 0.7984, 0.2015, 0.7897], ["Hf", 0.3978, 0.5739, 0.7516], ["Hf", 0.745, 0.8488, 0.8688], ["In", 0.5354, 0.4257, 0.8744], ["O", 0.8777, 0.9137, 0.7144], ["O", 0.0428, 0.664, 0.708], ["O", 0.8564, 0.6664, 0.6601], ["Hf", 0.3194, 0.9135, 0.7524], ["O", 0.8415, 0.1552, 0.9626], ["O", 0.1568, 0.8065, 0.7837], ["O", 0.8668, 0.3051, 0.8559], ["Hf", 0.9218, 0.0967, 0.6938], ["Hf", 0.9535, 0.3335, 0.7591], ["O", 0.6275, 0.9306, 0.8471], ["O", 0.1397, 0.1675, 0.7024], ["O", 0.9914, 0.9714, 0.9629], ["In", 0.1623, 0.6308, 0.9373], ["O", 0.171, 0.9502, 0.7218], ["Hf", 0.9876, 0.8278, 0.6939], ["Hf", 0.7877, 0.4541, 0.9326], ["O", 0.2253, 0.0243, 0.8329], ["O", 0.419, 0.3298, 0.8305], ["Hf", 0.9956, 0.8101, 0.932], ["O", 0.2688, 0.5168, 0.7086], ["Hf", 0.4183, 0.1429, 0.8126], ["In", 0.1533, 0.0821, 0.8738], ["In", 0.0808, 0.4089, 0.8709], ["O", 0.3539, 0.6955, 0.658], ["Hf", 0.8868, 0.0457, 0.9334], ["Hf", 0.5412, 0.8354, 0.6916], ["Hf", 0.2456, 0.3596, 0.8169], ["O", 0.822, 0.6631, 0.7183], ["In", 0.618, 0.5571, 0.8103], ["O", 0.1632, 0.8392, 0.6602], ["Hf", 0.8344, 0.5082, 0.694], ["O", 0.4664, 0.0101, 0.786], ["O", 0.4058, 0.541, 0.7975], ["O", 0.1643, 0.2757, 0.8591], ["O", 0.9852, 0.9829, 0.6602], ["O", 0.796, 0.0519, 0.8939], ["O", 0.4764, 0.4869, 0.6602], ["O", 0.6758, 0.8281, 0.9613], ["O", 0.9753, 0.4829, 0.9624], ["O", 0.5878, 0.5418, 0.7602], ["O", 0.6069, 0.3221, 0.7885], ["Hf", 0.7821, 0.3597, 0.8181], ["O", 0.1522, 0.4778, 0.828], ["O", 0.3282, 0.1734, 0.9616], ["O", 0.7097, 0.4651, 0.8432], ["O", 0.7019, 0.3456, 0.6596], ["O", 0.508, 0.0116, 0.6607], ["O", 0.3466, 0.8279, 0.7077], ["O", 0.3515, 0.3554, 0.7345], ["O", 0.461, 0.9763, 0.8899], ["O", 0.6136, 0.6501, 0.8525], ["O", 0.6666, 0.8386, 0.6586], ["O", 0.5914, 0.1651, 0.8372], ["O", 0.8336, 0.8372, 0.9122], ["Hf", 0.7692, 0.7655, 0.7533], ["In", 0.0223, 0.8732, 0.8094], ["O", 0.0122, 0.5119, 0.6596], ["O", 0.558, 0.7683, 0.8986], ["O", 0.9722, 0.18, 0.7378], ["O", 0.829, 0.6543, 0.9624], ["Hf", 0.1891, 0.6375, 0.7967], ["Hf", 0.2944, 0.313, 0.9338], ["Hf", 0.1311, 0.1182, 0.7489], ["O", 0.6588, 0.3376, 0.9649], ["O", 0.6973, 0.0231, 0.7083], ["O", 0.6417, 0.3775, 0.7135], ["O", 0.152, 0.8139, 0.9621], ["O", 0.4822, 0.4899, 0.9632], ["Hf", 0.5887, 0.6526, 0.9308], ["O", 0.9796, 0.9364, 0.7674], ["O", 0.698, 0.2784, 0.9063], ["O", 0.9794, 0.6276, 0.9146], ["In", 0.3892, 0.0607, 0.9266], ["In", 0.6369, 0.9844, 0.7995], ["In", 0.6651, 0.1907, 0.6953], ["O", 0.875, 0.3607, 0.7188], ["O", 0.345, 0.7375, 0.763], ["O", 0.3391, 0.1858, 0.6608], ["O", 0.4711, 0.1116, 0.7238]]}, "definitions": "The barrier for holes is the channel's valence edge less the insulator's, and that for electrons is the insulator's conduction edge less the channel's. By our own rule, the glass's valence edge passes over one filled level for every 20 anions, which in oxides usually puts it 0.2 to 0.7 eV under the highest, and with nitrogen can put it further. Its conduction edge passes over up to as many empty levels that are spread over fewer than ten atoms.", "run_times": ["r²SCAN and HSE06 on the channel's crystal (8 atoms): 8 s on 16 vCPUs (Intel Xeon).", "melt, quench and vibrations of the glass with PET-MAD, 6 runs (114 atoms): 968 to 2,428 s each on 4 vCPUs (AMD EPYC, Intel Xeon).", "r²SCAN relaxation of the glass in the DFT code, 6 runs (114 atoms): 215 to 693 s each on 16 vCPUs (AMD EPYC, Intel Xeon).", "levels of the glass in the DFT code, once with HSE06 and twice with dielectric-dependent PBE0, 6 runs (114 atoms): 600 to 2,078 s each on 16 vCPUs (AMD EPYC, Intel Xeon).", "melt and quench of the insulator on the channel with PET-MAD, 10 runs (277 atoms): 1,181 to 1,720 s each on 16 vCPUs (AMD EPYC).", "r²SCAN relaxation of the stack in the DFT code, 10 runs (373 atoms): 213 to 654 s each on 16 vCPUs (AMD EPYC, Intel Xeon)."]}